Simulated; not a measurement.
{"formula": "CaZnSbF", "space_group": "P4/nmm", "property": "spin–orbit splittings at the band edges", "method": {"name": "r²SCAN with spin–orbit coupling", "program": "dft", "known_error": "In our tests on 11 semiconductors with no atom heavier than tellurium, r²SCAN's split-off energies were typically 5% under the measured ones (in Carrier and Wei, arXiv:cond-mat/0403409), while its gaps are usually too narrow, and its spin splittings have had only one test against measurement (Sakano et al., arXiv:1205.3005)."}, "notes": ["The bands, and so the gap, were made self-consistent with spin–orbit coupling, with no atom moved.", "The crystal has an inversion, which with time reversal keeps every level twofold, so no band's spins are split.", "The remaining notes are on the crystal's structure and ground state.", "With spin–orbit coupling a gap in r²SCAN is usually too narrow, so it needn't be nearer the real one than the gap without."], "caution": "The crystal's structure or ground state is in some doubt; see the notes after the results.", "values": {"r²SCAN_gap_without_the_coupling_eV": 0.54, "r²SCAN_gap_with_the_coupling_eV": 0.37, "valence_top_at": "Z", "conduction_bottom_at": "Γ", "valence_spin_splitting_meV": 0, "valence_spin_splitting_coefficient_α_eV_Å": 0, "conduction_spin_splitting_meV": 0, "conduction_spin_splitting_coefficient_α_eV_Å": 0}, "structure": {"origin_choice": 2, "cell": {"a": 4.162, "c": 9.204}, "sites": [["Ca", "2c", 0.25, 0.25, 0.3717], ["Zn", "2a", 0.75, 0.25, 0], ["Sb", "2c", 0.25, 0.25, 0.812], ["F", "2b", 0.75, 0.25, 0.5]], "relaxed_in": "r²SCAN", "starting_structure": "a calculated one from the Alexandria database"}, "ground_state": {"method": "r²SCAN", "program": "dft", "energy_above_hull_meV_per_atom": 44, "magnetic_order": "none"}, "notes_on_the_results": {"notes": ["Without the coupling, neither edge is a threefold level that lies clear of the other bands, so no split-off energy is given.", "The remaining notes are on the crystal's structure and ground state.", "Without spin–orbit coupling, a narrow gap in r²SCAN of a compound of Sb, Te, Hg or Tl can be too wide as well as too narrow."]}, "run_times": {"this_property": ["r²SCAN+SOC single point with band energies (8 atoms, 100 k-points, with a search for the band edges over many further k-points): 9 s on 16 vCPUs (AMD EPYC)."]}}